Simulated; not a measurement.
{"formula": "GdCuGe", "space_group": "P6_3/mmc", "property": "surface energy and work function", "of": {"face": "(0 0 0 1)", "termination": "half a plane of Gd, with CuGe at 1.92 Å beneath it as cut"}, "method": {"name": "r²SCAN on a slab", "program": "dft", "known_error": "In our r²SCAN tests on four faces of Fe and Ni, work functions were 0.25 to 1.0 eV too low, and Fe's mean surface energy matched measurement; other magnets' are untested."}, "notes": ["The slab was started in the crystal's magnetic order, and no other was tried at the face.", "The surface stress is rough: in our test on one face of a metal, it went from 0.8 to 1.9 N/m with the mesh and the thickness.", "The moments are sizes, for each element's outermost atoms, however deep those lie. Each is within a sphere whose radius is about 0.4 of its atom's shortest bond, so a change in that bond at the face changes the value by that alone.", "The cut leaves half of one plane on each side, and a face that ends in a whole plane can have very different values.", "The cut breaks 19.6 Gd–Cu (3.09 Å) and 19.6 Gd–Ge (3.09 Å) bonds per nm², for the two new faces together.", "The slab is bare and stoichiometric. A learned potential (PET-OMat, with Tb for Gd) chose its cut and starting positions, from which r²SCAN relaxed it, with its middle held. A reconstruction may have been missed, and no other thickness was tried.", "The remaining notes are on the crystal's structure and ground state.", "r²SCAN can choose the wrong magnetic order in a metal."], "caution": "The crystal's structure or ground state is in some doubt; see the notes after the results.", "values": {"surface_energy_J_per_m2": 1.54, "work_function_eV": 2.47, "tensile_surface_stress_averaged_over_directions_N_per_m": 0.3, "outer_atoms_move_out_from_slab_middle_A": {"Gd": -0.33}, "moment_within_spheres_of_topmost_atoms_μB": {"Gd": 7.11}, "their_moment_within_spheres_in_the_crystal_μB": {"Gd": 7.09}}, "structure": {"cell": {"a": 4.205, "c": 7.67}, "sites": [["Gd", "2a", 0, 0, 0], ["Cu", "2c", "1/3", "2/3", 0.25], ["Ge", "2d", "1/3", "2/3", 0.75]], "relaxed_in": "r²SCAN", "starting_structure": "a calculated one from the Open Quantum Materials Database", "slab": {"atoms": 24, "thickness_A": 15.3, "surface_cell": {"a": 4.2, "b": 7.28, "gamma": 90.0}}}, "ground_state": {"method": "r²SCAN", "program": "dft", "energy_above_hull_meV_per_atom": 0, "magnetic_order": "antiferromagnetic", "kind_of_order_is_decided_in_this_method": false}, "notes_on_the_results": {"notes": ["Another cut of this face gives 1.65 J/m², as the mean of its two sides.", "The remaining notes are on the crystal's structure and ground state.", "The magnetic order is undecided, since the lowest states are too close to rank with confidence."]}, "run_times": {"this_property": ["The learned potential PET-OMat, first guess at the structure, which DFT may not use (12 atoms): 8 s on 4 vCPUs (AMD EPYC).", "The learned potential PET-OMat, screening and relaxations of candidate slabs, 3 runs (at most 96 atoms): from 27 s (1 face) to 3.6 min (13 faces) on 16 vCPUs, summing to 5.0 min.", "r²SCAN relaxation in a fixed cell, 5 runs (spin-polarised, cell with vacuum, 5 steps): from 46 s (12 atoms, 81 k-points) to 8.5 min (48 atoms, 18 k-points) on 16 vCPUs (Intel Xeon), summing to 21 min.", "r²SCAN single point, 9 runs (spin-polarised): from 42 s (12 atoms, 169 k-points, cell with vacuum) to 7.4 min (48 atoms, 39 k-points, cell with vacuum) on 16 vCPUs (Intel Xeon), summing to 34 min.", "Together these used 16 vCPU-hours.", "These runs were for 5 cuts of its faces together."]}}